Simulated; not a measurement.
{"formula": "CuNiTe4", "space_group": "C2/m", "property": "optical response and colour of a metal", "method": {"name": "r²SCAN", "program": "dft", "known_error": "In our tests on 21 metals, its reflectance near 633 nm missed the measured one by 4 percentage points in the median, but by 19 to 28 in copper, TiN and AuAl₂, and in an earlier test by 38 in VN."}, "notes": ["The spectrum is that of independent particles, without local fields or spin–orbit coupling. The free electrons' damping isn't calculated, but taken as 0.1 eV. The transitions between bands are smeared by 0.1 eV, and their lifetimes, which would smooth peaks and dips, are left out.", "A reflectance is a flat surface's at normal incidence, and the colour is that of its mirror reflection in daylight. They and ε are means over polarisations. The film is free-standing and has that mean ε, and the sunlight is AM1.5G. The sphere is far smaller than the wavelength, and a value for a range is a mean over photon energy.", "The lowest plasmon is taken as the first energy at which ε₁ rises through zero with an ε₂ under 2, or under 5 if that zero is sharp. The strongest peak of energy loss can lie far higher. Over 8 eV ε₁ often grazes zero, so the plasmon can be many eV wide, and another zero could have counted. Its energy hasn't been tested against measurement."], "values": {"unscreened_plasma_energy_of_free_electrons_eV": 4.82, "least_unscreened_plasma_energy_over_polarisations_eV": 3.71, "polarisation_of_plasmon_and_onset": "in the direction in which the crystal conducts best", "lowest_plasmon_eV": 17.57, "interband_onset_eV": null, "reflectance_percent": {"450 nm": 62, "550 nm": 70, "633 nm": 73, "650 nm": 73}, "permittivity_at_633_nm": {"ε1": -16, "ε2": 18}, "interband_ε2": {"0.5 eV": 91, "0.75 eV": 76, "1 eV": 55, "1.25 eV": 41, "1.5 eV": 28, "2 eV": 17, "3 eV": 7.6, "5 eV": 4.8}, "plasmonic_quality_−ε1/ε2_at_633_nm": 0.91, "colour_CIELAB": {"L*": 87, "a*": 0, "b*": 7, "C*": 7}, "sunlight_absorbed_by_an_opaque_piece_percent": 29, "daylight_through_a_10_nm_film_percent": 28, "width_of_hyperbolic_range_eV": 0.0, "absorption_of_a_small_sphere_in_water_um2_per_um3": {"400 to 700 nm": 20, "700 to 1350 nm": 3.4}, "mean_interband_ε2_from_800_to_2500_nm": 56}, "structure": {"cell": {"a": 12.374, "b": 3.94, "c": 6.868, "beta": 121.95}, "sites": [["Cu", "2a", 0, 0, 0], ["Ni", "2d", 0, 0.5, 0.5], ["Te", "4i", 0.1188, 0, 0.441], ["Te", "4i", 0.362, 0, 0.0587]], "relaxed_in": "r²SCAN", "starting_structure": "a calculated one from the Alexandria database"}, "ground_state": {"method": "r²SCAN", "program": "dft", "energy_above_hull_meV_per_atom": 38, "magnetic_order": "none"}, "notes_on_the_results": {"notes": ["The free electrons' plasma energy is 4.82 eV (5.4 along b, 5.2 at 3° from a and 3.7 nearly perpendicular to the ab plane). The plasmon is given for light polarised in the direction in which the crystal conducts best. That polarisation's ε₁ first rises through zero at 5.14 eV, but with an ε₂ of 4.1 that is too damped to count as a plasmon. With such a loss a zero counts only if its width is under a fifth of its energy, and this one's width is 2.51 eV. The lowest zero that is sharp, or has little loss, is the plasmon at 17.57 eV.", "Up to 8 eV, the mean ε₂ of the transitions between bands has a local peak of 6.0 at 6.4 eV. For light polarised in the direction in which the crystal conducts best, the ε₂ of the transitions between bands is already over 1 at 0.3 eV, the lowest energy that is looked at, so no onset is given. A clear window, in which it stays under 1 just above the plasmon, is looked for only where the plasmon lies under 5 eV.", "At 633 nm, by axis, ε is −22 + 20i at 14° from a, −19 + 15i along b and −8.2 + 19i at 18° from c. Depending on the polarisation, the reflectance runs from 66 to 78%, a contrast of 12 points.", "The absorption of a small sphere of it in water has no strong, clear peak between 0.5 and 5 eV, but rises to 90 μm² per μm³ by 5 eV. The sphere's plasmon needs ε₁ near −3.5 and a small ε₂.", "From 3.70 eV to 6.47 eV, ε₁ is negative for one polarisation and positive for another. But to count as hyperbolic it has to be larger in size than ε₂ in both, and no such range is 0.05 eV wide. Within that stretch it comes nearest at 4.40 eV, where ε is −4.9 + 5.1i nearly perpendicular to the bc plane and 2.9 + 5.1i at 3° from c."]}, "run_times": {"this_property": ["r²SCAN single point with independent-particle optics (6 atoms, 432 k-points, 98 bands, k·p interpolation between the k-points): 1.9 min on 4 vCPUs (AMD EPYC)."]}}